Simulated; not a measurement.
{"material": "amorphous SiO₂/largely crystalline HfO₂ with an oxide layer of 50% Ca and 50% Sc", "family": "dipole layers between amorphous silica and largely crystalline hafnia", "design": {"dopant": "Sc", "codopant": "Ca", "share": 50}, "added_cations_1e14_per_cm2": {"Ca": 3.63, "Sc": 3.63}, "method": "Learned potentials made this structure. NEP89 quenched the two films, and PET-MAD relaxed them, and then, with every mass set to 25 u, melted the middle of the stack at 5000 K, held it at 3200 K for 4.5 ps, cooled it to 1400 K in 9 ps and then to 100 K, and relaxed it. r²SCAN at 500 eV (PAW, Γ point, dipole correction) then relaxed it for up to 12 steps, towards 0.12 eV/Å. Atoms tagged 0 stayed where the potentials put them, and those tagged 2 moved as one body. The undoped stacks' and crystalline oxides' values were calculated beforehand in the DFT code, with the same PAW files. A threshold shift is the vacuum step of a blank, which is the same stack with a layer of HfO₂, less this stack's.", "check_against_measurements": "This method missed its check: for six elements, differences between mean shifts were 0.32 V off, where 0.25 was allowed and predicting no change gives 0.44. That supports a large change's direction, and not its size. The other quantities are unchecked. No measured shift was compared for Ca. Measured with Sc alone, in other stacks: −0.05 V for a whole film of its oxide, with fixed charge taken out (Adachi et al., ECS Transactions 11(4), 157, 2007).", "limits": "There is no silicon channel, gate metal or fixed charge, and the layer was put at the interface by hand. The potentials have no explicit long-range electrostatics. PET-MAD's energies favour large dipoles more than r²SCAN's do, so it probably exaggerates differences between layers. The slab's free faces can set its gap. The melt's height is fixed by an assumed volume for each oxide, which the added thickness mostly repeats.", "note": "This is one small glass. Its step scatters from glass to glass by 0.6 to 1.2 V, depending on the layer, so only the mean of many is a prediction. A state's shares are as the DFT code divides it among the atoms, and another division would give other shares.", "zero_of_the_shifts": "The blank only adds HfO₂ to HfO₂, which should shift nothing, yet its vacuum step lies 0.26 ± 0.05 V from that of the stack with no layer, for an unknown cause. So the zero of these shifts is unsure by about that much, and those from the blank were mostly more negative than the measured ones.", "threshold_shift_of_all_cells_V": {"mean": -0.496, "standard_error": 0.076, "cells": 128, "mean_from_the_stack_with_no_layer": -0.231}, "r2SCAN": {"vacuum_step_hafnia_less_silica_eV": -1.625, "slab_gap_eV": 3.895, "highest_filled_state_shares": {"O": 0.95, "Si": 0.03, "Hf": 0.0, "Sc": 0.01, "Ca": 0.01}, "lowest_empty_state_shares": {"O": 0.39, "Si": 0.0, "Hf": 0.57, "Sc": 0.02, "Ca": 0.02}, "threshold_shift_V": -0.015, "largest_force_left_eV_per_angstrom": 0.614, "dopants": {"Ca": {"effective_coordination_number": 4.19, "oxygen_bond_angstrom": 2.304, "share_of_its_oxygens_on_Si": 0.6, "share_of_its_oxygens_on_Hf": 0.47}, "Sc": {"effective_coordination_number": 4.82, "oxygen_bond_angstrom": 2.059, "share_of_its_oxygens_on_Si": 0.32, "share_of_its_oxygens_on_Hf": 0.74}}, "Si_O_Si_bridges": 38, "oxygens_on_one_Si": 19, "O_O_bonds": 0}, "HSE06_on_that_structure": {"vacuum_step_hafnia_less_silica_eV": -1.751, "slab_gap_eV": 4.964}, "structure_from_the_learned_potentials": {"cell_angstrom": [10.5, 10.5, 29.0], "elements": "O O Si O Si O Si O O O O Si O Si O O Si O O O O O O Si O O O O Si O O O Si Si Si O O Si O O Si O Si O O Si Si O O Si O Si Si O Si Si O O O O O O O O O O O Si O O Si Si O O Hf Hf O O O Hf Hf O O O O Hf Hf O Hf O Hf Hf O O O O O O O Hf Hf O O O O O O O O O Hf Hf O O O Hf Hf O O Hf O Hf O O O O Hf O Hf Hf O Hf Hf O O O O O Hf O Hf O O O O O Sc Ca Sc O O O O Ca O O Ca Sc Sc O O Ca", "tags": "000011001110110101010000001100001000010110110011101011110100011001001010111221221112122122212111212211112111122112121222212221112221122212121221111111111111111111", "positions_angstrom": [[2.664, 7.051, 7.674], [5.564, 3.476, 8.145], [6.219, 0.589, 7.175], [2.446, 10.055, 9.085], [4.853, 2.083, 11.453], [3.539, 1.194, 11.45], [6.163, 3.412, 6.644], [1.375, 8.033, 5.641], [8.497, 0.104, 10.537], [6.673, 6.828, 10.258], [9.886, 7.669, 12.298], [8.824, 4.387, 7.462], [4.926, 6.041, 12.034], [0.324, 2.284, 14.032], [7.292, 1.156, 8.287], [0.575, 5.536, 11.458], [5.41, 6.345, 6.151], [4.067, 7.25, 9.934], [6.736, 7.254, 5.842], [0.723, 10.145, 10.83], [0.376, 8.959, 7.892], [8.032, 5.595, 8.142], [9.531, 3.603, 8.703], [0.558, 3.048, 8.725], [3.46, 4.846, 8.723], [6.916, 9.828, 6.44], [9.462, 1.421, 14.032], [6.066, 1.286, 10.655], [0.179, 8.973, 6.294], [4.008, 6.889, 5.457], [3.392, 2.081, 8.745], [5.607, 4.732, 5.827], [1.147, 4.027, 11.643], [7.649, 8.38, 6.632], [3.836, 6.4, 8.6], [9.908, 4.815, 6.322], [5.872, 1.86, 6.178], [1.215, 9.052, 15.217], [5.21, 6.528, 7.75], [1.122, 7.776, 10.11], [6.43, 6.77, 14.724], [7.77, 8.082, 8.243], [5.282, 7.218, 11.02], [9.279, 6.732, 9.962], [9.162, 8.438, 5.995], [3.307, 0.58, 8.123], [7.891, 6.801, 9.203], [6.829, 10.208, 13.389], [0.054, 5.005, 17.769], [0.934, 4.253, 6.216], [2.609, 4.135, 12.282], [4.21, 3.451, 9.009], [7.333, 0.817, 9.86], [5.408, 8.007, 14.224], [1.055, 9.283, 9.447], [5.466, 9.379, 13.242], [0.987, 2.714, 5.595], [4.649, 3.442, 10.557], [1.383, 4.032, 7.746], [1.86, 5.415, 5.583], [4.829, 0.07, 7.871], [1.099, 3.173, 10.241], [0.55, 3.292, 15.332], [2.594, 0.757, 6.668], [7.766, 3.491, 6.663], [1.758, 1.416, 13.884], [0.278, 0.039, 5.787], [2.464, 6.873, 6.054], [5.348, 8.679, 11.733], [0.528, 1.597, 7.976], [10.488, 6.988, 10.986], [1.073, 1.298, 6.446], [4.85, 10.311, 19.809], [2.763, 9.408, 15.693], [9.237, 5.085, 19.39], [2.533, 8.661, 23.122], [1.063, 8.664, 21.729], [0.163, 9.749, 16.245], [9.034, 8.672, 21.522], [2.535, 1.659, 23.122], [6.108, 7.062, 18.173], [10.191, 1.863, 17.758], [7.864, 6.395, 18.738], [1.388, 10.412, 23.543], [4.081, 10.252, 13.558], [2.534, 5.157, 23.12], [10.451, 3.41, 22.007], [2.154, 1.425, 16.945], [7.788, 5.163, 23.106], [3.832, 6.91, 23.492], [5.197, 6.912, 22.017], [3.473, 1.839, 19.446], [3.831, 10.41, 23.497], [10.293, 6.812, 19.827], [5.635, 6.694, 16.221], [7.035, 8.844, 18.052], [9.034, 1.662, 21.524], [10.317, 3.353, 19.945], [1.066, 5.16, 21.724], [5.195, 10.411, 22.019], [0.997, 3.249, 17.235], [1.3, 7.404, 15.529], [6.6, 3.226, 16.367], [5.328, 0.344, 15.95], [3.78, 8.665, 21.536], [5.03, 6.923, 19.866], [10.045, 10.496, 19.591], [4.84, 3.396, 19.976], [4.707, 1.726, 17.981], [6.309, 8.663, 21.723], [5.198, 3.41, 22.016], [4.314, 4.571, 13.148], [2.497, 3.56, 18.764], [6.312, 1.66, 21.73], [6.078, 5.217, 14.283], [10.453, 6.912, 22.005], [3.268, 8.739, 19.478], [9.084, 6.915, 23.475], [6.641, 10.409, 23.541], [7.786, 8.663, 23.108], [9.037, 5.164, 21.522], [3.758, 5.18, 19.351], [1.387, 3.412, 23.543], [9.083, 10.414, 23.485], [3.784, 1.658, 21.536], [2.511, 6.789, 19.756], [8.978, 1.808, 19.415], [2.984, 6.053, 17.377], [7.789, 1.66, 23.112], [10.449, 10.414, 22.009], [3.832, 3.407, 23.492], [3.546, 1.032, 15.282], [5.742, 10.378, 17.882], [6.312, 5.163, 21.722], [6.642, 3.415, 23.538], [1.39, 6.909, 23.538], [3.576, 5.76, 14.681], [9.082, 3.413, 23.478], [3.452, 7.312, 15.885], [3.783, 5.158, 21.536], [0.887, 0.069, 17.921], [1.065, 1.663, 21.727], [6.643, 6.913, 23.536], [7.29, 1.101, 18.533], [7.883, 3.566, 19.305], [7.979, 7.042, 14.718], [5.135, 4.454, 16.0], [10.012, 6.46, 14.121], [1.202, 6.714, 18.25], [5.321, 4.966, 18.052], [5.391, 2.728, 12.841], [1.517, 8.65, 18.287], [0.186, 3.307, 12.734], [9.277, 9.918, 12.584], [4.014, 2.983, 15.122], [0.981, 9.375, 13.667], [8.851, 8.521, 19.302], [2.183, 0.069, 12.321], [6.273, 3.044, 18.292], [2.334, 0.165, 19.434], [4.398, 8.552, 17.783], [7.048, 1.699, 14.53]]}, "structure_after_r2SCAN": {"cell_angstrom": [10.5, 10.5, 29.0], "elements": "O O Si O Si O Si O O O O Si O Si O O Si O O O O O O Si O O O O Si O O O Si Si Si O O Si O O Si O Si O O Si Si O O Si O Si Si O Si Si O O O O O O O O O O O Si O O Si Si O O Hf Hf O O O Hf Hf O O O O Hf Hf O Hf O Hf Hf O O O O O O O Hf Hf O O O O O O O O O Hf Hf O O O Hf Hf O O Hf O Hf O O O O Hf O Hf Hf O Hf Hf O O O O O Hf O Hf O O O O O Sc Ca Sc O O O O Ca O O Ca Sc Sc O O Ca", "tags": "000011001110110101010000001100001000010110110011101011110100011001001010111221221112122122212111212211112111122112121222212221112221122212121221111111111111111111", "positions_angstrom": [[2.664, 7.051, 7.674], [5.564, 3.476, 8.145], [6.219, 0.589, 7.175], [2.446, 10.055, 9.085], [4.991, 1.911, 11.397], [3.815, 0.882, 11.274], [6.163, 3.412, 6.644], [1.375, 8.033, 5.641], [8.519, -0.208, 10.399], [6.699, 6.747, 10.227], [10.004, 7.512, 12.317], [8.824, 4.387, 7.462], [4.88, 6.016, 11.902], [0.386, 2.083, 13.833], [7.292, 1.156, 8.287], [0.598, 5.437, 11.322], [5.41, 6.345, 6.151], [4.078, 7.308, 9.884], [6.736, 7.254, 5.842], [0.714, 10.067, 10.8], [0.376, 8.959, 7.892], [8.032, 5.595, 8.142], [9.531, 3.603, 8.703], [0.558, 3.048, 8.725], [3.46, 4.846, 8.723], [6.916, 9.828, 6.44], [9.529, 1.231, 13.741], [6.367, 1.334, 10.729], [0.179, 8.973, 6.294], [4.008, 6.889, 5.457], [3.392, 2.081, 8.745], [5.607, 4.732, 5.827], [1.145, 3.948, 11.608], [7.649, 8.38, 6.632], [3.836, 6.4, 8.6], [9.908, 4.815, 6.322], [5.872, 1.86, 6.178], [1.444, 8.537, 14.962], [5.21, 6.528, 7.75], [1.18, 7.721, 10.063], [6.594, 6.334, 14.572], [7.77, 8.082, 8.243], [5.311, 7.198, 10.94], [9.311, 6.776, 9.94], [9.162, 8.438, 5.995], [3.307, 0.58, 8.123], [7.923, 6.804, 9.19], [7.076, 9.915, 13.291], [0.056, 4.24, 17.656], [0.934, 4.253, 6.216], [2.625, 4.008, 12.149], [4.21, 3.451, 9.009], [7.45, 0.687, 9.81], [5.746, 7.653, 14.046], [1.072, 9.241, 9.42], [5.697, 9.109, 13.228], [0.987, 2.714, 5.595], [4.699, 3.337, 10.565], [1.383, 4.032, 7.746], [1.86, 5.415, 5.583], [4.829, 0.07, 7.871], [1.05, 3.04, 10.251], [0.637, 2.743, 15.309], [2.594, 0.757, 6.668], [7.766, 3.491, 6.663], [1.744, 1.287, 13.426], [0.278, 0.039, 5.787], [2.464, 6.873, 6.054], [5.436, 8.624, 11.672], [0.528, 1.597, 7.976], [10.555, 6.926, 10.939], [1.073, 1.298, 6.446], [4.88, 9.495, 19.644], [2.922, 8.822, 15.654], [9.226, 4.245, 19.212], [2.57, 7.806, 22.923], [1.1, 7.809, 21.529], [0.309, 9.131, 15.967], [9.071, 7.817, 21.322], [2.572, 0.804, 22.922], [6.166, 6.228, 17.982], [10.16, 1.025, 17.547], [7.908, 5.562, 18.537], [1.425, 9.557, 23.344], [4.328, 9.99, 13.611], [2.571, 4.302, 22.92], [10.488, 2.555, 21.807], [2.192, 0.721, 17.068], [7.825, 4.308, 22.907], [3.869, 6.055, 23.293], [5.234, 6.056, 21.817], [3.46, 1.01, 19.194], [3.868, 9.555, 23.298], [10.309, 5.971, 19.691], [5.707, 6.119, 16.008], [7.117, 7.993, 17.958], [9.071, 0.806, 21.325], [10.351, 2.503, 19.722], [1.103, 4.305, 21.524], [5.232, 9.556, 21.82], [0.978, 2.472, 17.19], [1.474, 6.877, 15.096], [6.758, 2.629, 16.128], [5.662, -0.472, 15.882], [3.817, 7.81, 21.337], [5.106, 6.052, 19.68], [10.065, 9.663, 19.401], [4.886, 2.535, 19.718], [4.695, 0.815, 17.699], [6.346, 7.808, 21.524], [5.235, 2.555, 21.817], [4.422, 4.407, 12.837], [2.506, 2.809, 18.674], [6.349, 0.804, 21.53], [6.217, 4.853, 13.967], [10.49, 6.057, 21.806], [3.288, 7.934, 19.314], [9.122, 6.06, 23.275], [6.678, 9.554, 23.342], [7.824, 7.808, 22.909], [9.074, 4.308, 21.322], [3.816, 4.363, 19.151], [1.424, 2.556, 23.344], [9.12, 9.559, 23.285], [3.821, 0.803, 21.336], [2.567, 5.974, 19.633], [8.995, 0.979, 19.217], [2.956, 5.302, 17.218], [7.826, 0.805, 22.913], [10.486, 9.559, 21.81], [3.869, 2.552, 23.293], [3.901, 0.351, 15.471], [5.877, 9.515, 17.784], [6.349, 4.308, 21.523], [6.679, 2.56, 23.338], [1.427, 6.054, 23.338], [3.707, 5.167, 14.561], [9.119, 2.558, 23.278], [3.449, 6.636, 15.828], [3.82, 4.302, 21.336], [0.909, -0.736, 17.749], [1.102, 0.808, 21.528], [6.68, 6.058, 23.336], [7.294, 0.32, 18.381], [7.887, 2.737, 19.062], [8.148, 6.487, 14.749], [5.259, 3.827, 15.669], [10.082, 5.948, 13.89], [1.223, 5.876, 18.19], [5.328, 4.196, 17.767], [5.387, 2.535, 12.833], [1.532, 7.81, 18.062], [0.172, 3.393, 12.802], [9.455, 9.723, 12.451], [4.098, 2.286, 15.324], [1.39, 9.087, 13.479], [8.936, 7.665, 19.114], [2.35, -0.118, 12.18], [6.287, 2.256, 17.987], [2.35, -0.694, 19.303], [4.434, 7.733, 17.647], [7.31, 1.368, 14.31]]}, "run_times": ["melt and quench of 2 cells with the learned potential PET-MAD, 64 runs (162 atoms): 2,606 to 8,072 s each on 4 vCPUs (AMD EPYC, Intel Xeon).", "r²SCAN relaxation, 128 runs (162 atoms): 84 to 991 s each on 16 vCPUs (AMD EPYC, Intel Xeon).", "HSE06 single point, 4 runs (162 atoms): 425 to 813 s each on 16 vCPUs (AMD EPYC, Intel Xeon)."]}